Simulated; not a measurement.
{"formula": "La2YAgS5", "space_group": "Cmc2_1", "property": "lattice thermal conductivity", "of": {"temperature_K": 600}, "method": {"name": "the phonons' Boltzmann equation with three-phonon, four-phonon and isotope scattering, and wave-like tunnelling between branches, on forces from r²SCAN", "program": "The DFT code, phono3py 4.13 and FourPhonon 1.3, with our own scripts for the force constants", "known_error": "In our tests near 300 K, some in PBEsol, crystals that were too anharmonic for this method or had imaginary modes came out at 0.3 to 4 times the measured value."}, "notes": ["La and Y are ordered here on sites with like surroundings, over which a real sample may mix them at random. The conductivity is the ordered model's. Scattering by disorder is left out, so the disordered alloy's may be several times lower, above all where it mixes unlike masses.", "An element's sites are numbered in the order in which the structure lists them.", "Wavevectors q are in the reciprocal axes of the conventional cell. After ≡ comes the shortest equivalent one.", "The remaining notes are on the crystal's structure and ground state.", "r²SCAN puts Cu's and Ag's filled d levels too high, so such a compound's gap is typically 0.6 to 1.1 eV too narrow, and can close."], "caution": "Some of these results are doubtful; see the notes after them.", "structure": {"cell": {"a": 4.048, "b": 16.773, "c": 12.232}, "sites": [["Ag", "4a", 0, 0.027, 0], ["La", "4a", 0, 0.3743, 0.1668], ["La", "4a", 0, 0.3886, 0.7862], ["Y", "4a", 0, 0.3056, 0.4659], ["S", "4a", 0, 0.0008, 0.6954], ["S", "4a", 0, 0.1433, 0.4704], ["S", "4a", 0, 0.1944, 0.1215], ["S", "4a", 0, 0.2113, 0.8109], ["S", "4a", 0, 0.4528, 0.3911]], "relaxed_in": "r²SCAN", "starting_structure": "a calculated one from the Alexandria database"}, "values": {"conductivity_W_per_m_K": null}, "ground_state": {"method": "r²SCAN", "program": "dft", "energy_above_hull_meV_per_atom": 42, "magnetic_order": "none"}, "notes_on_the_results": {"notes": ["The conductivity isn't settled, since at 600 K the calculated widths of its phonons are on average 15.4% of their frequencies, counting none as over 100%, and we trust this perturbation theory only up to 8%. Without four-phonon scattering, whose calculated rates are unsure once they are so high, the mean width would be 8.9%. The fitted force constants give no imaginary phonon.", "The solution itself came to 0.50 W/(m K), as a mean over directions. That and the figures below may be far off, and count as no values. In our tests, crystals that were too anharmonic mostly came out at 0.4 to 0.9 times their measured conductivities, but CuI at 4 times. The force constants were fitted to the forces in 78 randomly displaced supercells, with Born charges found by perturbation theory with r²SCAN.", "By direction, the solution came to 0.63 W/(m K) along a, 0.45 along b and 0.41 along c.", "The heat capacity is 1.76 MJ/(m³ K). In displacements as large as classical thermal motion's, the cubic forces are 25% of the harmonic ones. The strongest bonds set that figure, which says little of a loosely held atom. Over all the modes, most of which carry little heat, the phonons' widths are on average 15.4% of their frequencies, and would be 8.9% without four-phonon scattering. Four-phonon collisions make 23% of the scattering of those that carry the heat.", "Half of the heat is carried by phonons below 76 cm⁻¹, and nine tenths below 149, in a spectrum that reaches 338. Half is carried by free paths of over 1.1 nm, in modes that hold 4.7% of the heat capacity. Half is carried by phonons that are faster than 1.4 km/s, and half by those that live longer than 0.81 ps. These medians follow whichever modes still carry the heat, so more scattering can raise them.", "By frequency, in steps of 25 cm⁻¹ from zero, the shares of the heat are 11, 12, 26, 18, 17, 8, 3, 2 and 1%, with 4% above 225. By branch, counted from the lowest at each wavevector, the first 6 carry 2, 8, 3, 3, 8 and 4%, and the other 48 together 71%.", "These are the 8 modes with the largest shares of the heat on this mesh of 390 wavevectors, each with its number of equivalent wavevectors, its frequency, speed and lifetime, and their joint share: branch 2 at q = (0, 1/3, 0), ×2, 16 cm⁻¹, 2.3 km/s, 12 ps, 3.5%; branch 2 at q = (0, 0, 1/5), ×2, 13 cm⁻¹, 2.2 km/s, 15 ps, 3.1%; branch 9 at q = (1/13, 1/3, 2/5), ×8, 67 cm⁻¹, 3.1 km/s, 1.1 ps, 1.5%; branch 7 at q = (1/13, 1/3, 1/5), ×8, 55 cm⁻¹, 3.1 km/s, 0.83 ps, 1.2%; branch 5 at q = (1/13, 0, 0), ×2, 32 cm⁻¹, 4.4 km/s, 1.1 ps, 1.1%; branch 9 at q = (0, 1/3, 2/5), ×4, 61 cm⁻¹, 4.0 km/s, 0.89 ps, 1.0%; branch 1 at q = (1/13, 0, 0), ×2, 12 cm⁻¹, 2.0 km/s, 3.9 ps, 0.8%; branch 5 at q = (1/13, 2/3, 2/5), ×8, 50 cm⁻¹, 2.2 km/s, 1.2 ps, 0.7%. The modes nearest Γ also stand for the longer waves that the mesh misses, so their shares, and those of the lowest frequencies, depend on the mesh. The four-phonon rates are sampled at random, so the lifetime and share of a mode that is scattered mostly that way can be far off.", "It would be 30% higher without four-phonon scattering, the same with one isotope of each element, and 2% lower by relaxation times, which treat every collision as resisting the flow. Tunnelling between modes gives 60% of it, or 0.30 W/(m K), which is left out of the shares of the heat above. Our own correction for the longest sound waves, which phono3py's mesh samples poorly, gives 2% of the conductivity. In grains of 100 nm, whose walls scatter every phonon, it is 0.49 W/(m K), or 98% as much. That includes 0.30 W/(m K) of tunnelling, which was calculated again with the walls' scattering added to the modes' widths. Of the heat in those grains, tunnelling aside, half is carried below 78 cm⁻¹ and nine tenths below 151, and the lowest three branches carry 12%. With tunnelling, the conductivity within such a grain is 0.63 W/(m K) along a, 0.45 along b and 0.40 along c. Tunnelling isn't calculated again for the mean values without four-phonon scattering and with one isotope of each element, but is held at 0.30 W/(m K).", "By the fitted force constants, the lowest optical mode at Γ is 13 cm⁻¹, moving the atoms mostly along a, with 62% of its kinetic energy on Ag, 21% on La (11% on La2) and 16% on S; and the lowest mode of the waves that double the cell, at the zone-boundary point q = (1, 0, 0) ≡ (0, 1, 0), is 10 cm⁻¹, moving the atoms mostly along a, with 61% of its kinetic energy on Ag, 18% on S and 17% on La (14% on La1). Under 40 cm⁻¹ the fit can be off by tens of cm⁻¹, and can hide a weak instability. A mode can be low because its atoms are heavy, so these shares needn't show which atom is held most loosely.", "At 600 K its phonons are strongly damped. Heat then also shifts their frequencies, which is left out, and can change the value by a third or more.", "A separate calculation of its harmonic spectrum, by frozen waves, found no imaginary mode at its own wavevectors."]}, "run_times": {"this_property": ["Drawing of randomly displaced supercells: 2 s on 4 vCPUs (AMD EPYC).", "r²SCAN single point, 82 runs: from 11 s (72 atoms, 4 k-points) to 65 s (90 atoms, 2×2×2 k-mesh) on 16 vCPUs, summing to 31 min.", "r²SCAN DFPT permittivity and Born charges with their ground state (18 atoms, 120 k-points, further k-points of its own for the field's response): 3.0 min on 16 vCPUs (Intel Xeon).", "phono3py and FourPhonon, phonon Boltzmann transport with three-phonon scattering and randomly sampled four-phonon processes, after a fit of force constants to given forces (18 atoms, 390 three-phonon q-points): 4.2 min on 16 vCPUs (Intel Xeon).", "Together these used 10 vCPU-hours."]}}